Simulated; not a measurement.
{"formula": "RbLiLa2Se4", "space_group": "Cmcm", "property": "effective masses", "method": {"name": "r²SCAN+rVV10 without spin–orbit coupling or phonons, as the bare bands' conductivity masses, averaged over each edge's carriers at 300 K", "program": "The DFT code and BoltzTraP2 26.3.1", "known_error": "In our tests against HSE06 with spin–orbit coupling, r²SCAN's mean masses were 8% off for the electrons of 12 semiconductors and 13% off for the holes of nine, which were mostly too light."}, "notes": ["A carrier's mass is the harmonic mean over directions.", "The distance to the next band is the least at one k-point, among the states within 0.1 eV of the edge.", "Coordinates of k are in the reciprocal axes of the conventional cell.", "The remaining notes are on the crystal's structure and ground state.", "The gap in r²SCAN+rVV10 is typically 20 to 30% too narrow, by our tests."], "caution": "Some of these results are doubtful; see the notes after them.", "values": {"electron_mass_mₑ": 0.72, "electron_masses_by_direction_mₑ": {"along a": 0.39, "along b": 0.85, "along c": 2.3}, "electron_density_of_states_mass_mₑ": 0.86, "effective_density_of_conduction_states_at_300_K_per_cm3": 2e+19, "conduction_bottom_at": "zone-boundary point k = (0, 1, 0)", "distance_to_the_next_conduction_band_eV": 0.0, "hole_mass_mₑ": 1.4, "hole_masses_by_direction_mₑ": {"along c": 0.69, "along a": 2.5, "along b": 4.2}, "hole_density_of_states_mass_mₑ": 3.1, "effective_density_of_valence_states_at_300_K_per_cm3": 1.4e+20, "valence_top_at": "near k = (0, 1, 0.39)", "distance_to_the_next_valence_band_eV": 0.0}, "structure": {"cell": {"a": 4.391, "b": 14.599, "c": 14.989}, "sites": [["Rb", "4c", 0, 0.1078, 0.25], ["Li", "4c", 0, 0.8358, 0.25], ["La", "8f", 0, 0.3662, 0.0606], ["Se", "4a", 0, 0, 0], ["Se", "4c", 0, 0.4253, 0.25], ["Se", "8f", 0, 0.2624, 0.6113]], "relaxed_in": "r²SCAN+rVV10", "starting_structure": "a calculated one from the Alexandria database"}, "ground_state": {"method": "r²SCAN+rVV10", "program": "dft", "energy_above_hull_meV_per_atom": 4, "magnetic_order": "none"}, "notes_on_the_results": {"notes": ["With spin–orbit coupling the valence top is at Γ, so the holes' masses may differ from these."]}, "run_times": {"this_property": ["r²SCAN+rVV10 single point with band energies, 6 runs (16 atoms, 24 k-points): from 15 s (bands at 40 k-points) to 67 s (bands at 320 k-points) on 16 vCPUs, summing to 3.9 min.", "r²SCAN+rVV10 single point with band energies (16 atoms, 24 k-points, bands at 1 k-point): 20 s on 4 vCPUs (Intel Xeon).", "BoltzTraP2, band interpolation and Boltzmann transport (16 atoms, 8 bands, 678 irreducible k-points): 33 s on 4 vCPUs (AMD EPYC).", "Together these used 66 vCPU-minutes."]}}